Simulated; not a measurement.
{"formula": "Cs2UO4", "space_group": "I4/mmm", "property": "lattice thermal conductivity", "of": {"temperature_K": 600}, "method": {"name": "the phonons' Boltzmann equation with three-phonon, four-phonon and isotope scattering, and wave-like tunnelling between branches, on forces from r²SCAN", "program": "The DFT code, phono3py 4.13 and FourPhonon 1.3, with our own scripts for the force constants", "known_error": "In our test of r²SCAN near 300 K on 7 crystals with such strongly damped phonons, it was typically a factor of 1.4 from the measured value, and mostly too low."}, "notes": ["The crystal is taken as perfectly ordered, and any mixing of its elements on one kind of site, as in a solid solution, would usually lower the conductivity, and greatly if their masses differ widely.", "The conductivity is a mean over directions, for the perfect lattice as it is at 0 K, whether or not that survives to this temperature.", "The force constants were fitted to the forces in 98 randomly displaced supercells, with Born charges found by perturbation theory with r²SCAN.", "The strongest bonds set the cubic forces' share, which says little of a loosely held atom.", "The carriers' medians are weighted by the heat that each mode carries, and that of the free path needn't be the product of the other two. These medians follow whichever modes still carry the heat, so more scattering can raise them.", "The carriers' speed along a direction is only its part that way, and the figures that name no direction are of the mean.", "Branches are counted from the lowest at each wavevector.", "The phonons' mesh has 1,690 wavevectors, and a listed mode's share of the heat is that of all its equivalent wavevectors together. The modes nearest Γ also stand for the longer waves that the mesh misses, so their shares, and those of the lowest frequencies, depend on the mesh. The four-phonon rates are sampled at random, so the lifetime and share of a mode that is scattered mostly that way can be far off.", "Tunnelling between branches is in the conductivity, and is left out of the shares of the heat and of the medians.", "Wavevectors q are in the reciprocal axes of the conventional cell.", "The vibrations are calculated without spin–orbit coupling, which can shift them with such heavy atoms.", "The remaining notes are on the crystal's structure and ground state.", "Where empty 5f levels set the gap, that in r²SCAN can be far narrower than a hybrid functional's, and we haven't tested it against measurement.", "With spin–orbit coupling a gap in r²SCAN is usually too narrow, so it needn't be nearer the real one than the gap without."], "caution": "Some of these results are doubtful; see the notes after them.", "structure": {"cell": {"a": 4.404, "c": 14.974}, "sites": [["Cs", "4e", 0, 0, 0.3445], ["U", "2a", 0, 0, 0], ["O", "4c", 0, 0.5, 0], ["O", "4e", 0, 0, 0.1284]], "relaxed_in": "r²SCAN", "starting_structure": "a calculated one from the Materials Project"}, "values": {"conductivity_W_per_m_K": 2.0, "conductivity_by_axis_W_per_m_K": {"a": 2.5, "b": 2.5, "c": 0.76}, "isotopically_pure_conductivity_W_per_m_K": 2.0, "conductivity_in_100_nm_grains_W_per_m_K": 1.8, "conductivity_by_axis_within_one_100_nm_grain_W_per_m_K": {"a": 2.3, "b": 2.3, "c": 0.66}, "frequency_below_which_heat_is_carried_in_100_nm_grains_cm-1": {"50%": 75, "90%": 488}, "percent_of_heat_by_the_lowest_three_branches_in_100_nm_grains": 48, "lattice_thermal_diffusivity_mm2_per_s": 1.0, "isochoric_heat_capacity_MJ_per_m3_K": 1.92, "heat_carriers": {"median_free_path_nm": 5.0, "median_speed_km_per_s": 2.2, "median_lifetime_ps": 2.8, "percent_of_heat_capacity_that_carries_half_the_heat": 4.5}, "heat_carriers_along_the_best_direction": {"median_speed_km_per_s": 1.8, "median_lifetime_ps": 2.8, "percent_of_heat_capacity_that_carries_half_the_heat": 2.7}, "heat_carriers_along_the_worst_direction": {"median_speed_km_per_s": 1.7, "median_lifetime_ps": 3.0, "percent_of_heat_capacity_that_carries_half_the_heat": 0.39}, "frequency_below_which_heat_is_carried_cm-1": {"50%": 59, "90%": 464}, "percent_of_heat_by_frequency_cm-1": {"0 to 100": 60, "100 to 200": 16, "200 to 300": 8, "300 to 400": 5, "400 to 500": 3, "500 to 600": 1, "600 to 700": 4, "over 700": 3}, "percent_of_heat_by_branch": {"1": 23, "2": 19, "3": 11, "4": 1, "5": 2, "6": 1, "7 to 21": 44}, "modes_that_carry_the_most_heat": [{"branch": 3, "at": "q = (1/13, 0, 1/5)", "equivalent_wavevectors": 8, "frequency_cm-1": 27, "speed_km_per_s": 3.9, "lifetime_ps": 9.2, "percent_of_heat": 1.8}, {"branch": 2, "at": "q = (1/13, 0, 1/5)", "equivalent_wavevectors": 8, "frequency_cm-1": 15, "speed_km_per_s": 2.3, "lifetime_ps": 20, "percent_of_heat": 1.3}, {"branch": 1, "at": "q = (1/13, 0, 0)", "equivalent_wavevectors": 4, "frequency_cm-1": 8, "speed_km_per_s": 1.4, "lifetime_ps": 70, "percent_of_heat": 1.2}, {"branch": 3, "at": "q = (1/13, 0, 0)", "equivalent_wavevectors": 4, "frequency_cm-1": 25, "speed_km_per_s": 4.1, "lifetime_ps": 8.7, "percent_of_heat": 1.2}, {"branch": 2, "at": "q = (1/13, 1/13, 1/5)", "equivalent_wavevectors": 8, "frequency_cm-1": 24, "speed_km_per_s": 2.5, "lifetime_ps": 16, "percent_of_heat": 1.1}, {"branch": 1, "at": "q = (1/13, 0, 1/5)", "equivalent_wavevectors": 8, "frequency_cm-1": 14, "speed_km_per_s": 2.0, "lifetime_ps": 21, "percent_of_heat": 1.1}, {"branch": 2, "at": "q = (1/13, 0, 0)", "equivalent_wavevectors": 4, "frequency_cm-1": 14, "speed_km_per_s": 2.4, "lifetime_ps": 21, "percent_of_heat": 1.0}, {"branch": 1, "at": "q = (1/13, 0, 2/5)", "equivalent_wavevectors": 8, "frequency_cm-1": 18, "speed_km_per_s": 2.0, "lifetime_ps": 24, "percent_of_heat": 0.9}], "heat_capacity_weighted_anharmonic_linewidth_percent_of_frequency": 6.1, "cubic_forces_at_classical_thermal_displacements_percent_of_harmonic": 25, "four_phonon_percent_of_heat_carrying_phonons_scattering": 19, "tunnelling_percent_of_conductivity": 12}, "ground_state": {"method": "r²SCAN", "program": "dft", "energy_above_hull_meV_per_atom": 0, "magnetic_order": "none"}, "notes_on_the_results": {"notes": ["The conductivity would be 30% higher without four-phonon scattering, and 2% lower in the relaxation-time approximation.", "Our own correction for the longest sound waves, which phono3py's mesh samples poorly, gives 5% of the conductivity.", "The grains' walls are taken to scatter every phonon. The conductivity in grains includes 0.23 W/(m K) of tunnelling, which was calculated again with the walls' scattering added to the modes' widths. The values by axis within one grain include tunnelling.", "Tunnelling isn't calculated again for the mean values without four-phonon scattering and with one isotope of each element, but is held at 0.23 W/(m K).", "By the fitted force constants, the lowest optical mode at Γ is 68 cm⁻¹, moving the atoms mostly perpendicular to c, with 100% of its kinetic energy on Cs; and the lowest mode of the waves that double the cell, at the zone-boundary point q = (0, 0, 1), is 19 cm⁻¹, moving the atoms mostly perpendicular to c, with 47% of its kinetic energy on U, 41% on Cs and 12% on O. Under 40 cm⁻¹ the fit can be off by tens of cm⁻¹, and can hide a weak instability. A mode can be low because its atoms are heavy, so these shares needn't show which atom is held most loosely.", "At 600 K its phonons are strongly damped. Heat then also shifts their frequencies, which is left out, and can change the value by a third or more.", "A separate calculation of its harmonic spectrum, by frozen waves, found no imaginary mode at its own wavevectors."]}, "run_times": {"this_property": ["Drawing of randomly displaced supercells: 1 s on 4 vCPUs (Intel Xeon).", "r²SCAN single point, 100 runs: from 20 s (21 atoms, 2×2×2 k-mesh) to 82 s (35 atoms, 2×2×2 k-mesh) on 4 vCPUs (AMD EPYC), summing to 79 min.", "r²SCAN single point, 2 runs (35 atoms, 12 k-points): 25 to 26 s each on 16 vCPUs (AMD EPYC).", "r²SCAN DFPT permittivity and Born charges with their ground state (7 atoms, 100 k-points, 240-point k-mesh for the field's response in a reduced basis, 480-point k-mesh for the sum of the electric susceptibility): 3.5 min on 4 vCPUs (AMD EPYC).", "phono3py and FourPhonon, phonon Boltzmann transport with three-phonon scattering and randomly sampled four-phonon processes, after a fit of force constants to given forces (7 atoms, 1,690 three-phonon q-points): 4.8 min on 16 vCPUs (AMD EPYC).", "Together these used 7.0 vCPU-hours."]}}